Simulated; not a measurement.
{"formula": "La2MnPd3Sn4", "space_group": "P-4m2", "property": "relaxed structure and formation energy", "method": {"name": "r²SCAN", "program": "dft", "known_error": "On magnetic metals in our tests, it missed measured formation enthalpies by 0.08 eV per atom and volumes by 2% on average. Its competing phases and elements may have used any of our builds. Put on one zero, their energies agreed within 0.13 meV per atom in nine of ten, but about one magnetic run in fifty ended in another state."}, "notes": ["A learned potential took the relaxation's first steps, and DFT finished it. No distortion of lower symmetry was looked for, except any that an order of spins or orbitals brings, so the crystal may be unstable against one.", "The values with spin–orbit coupling rest on a further run, with no atom moved and the spins started along c. All the others leave it out.", "The hull is built from a list of measured and predicted phases of these elements, in the same method. Most of those were relaxed by a learned potential and then loosely by DFT, which in a few left the potential's cell as it was.", "In our tests the cohesive energies of 22 transition metals missed by 0.4 eV per atom on average, and a compound carries its elements' errors in proportion.", "The states at the Fermi level are averaged over about 0.1 eV.", "A label such as Pd1 counts that element's sites, in the structure's order.", "Our list of phases has no other structure of this formula, so none was compared.", "r²SCAN puts grey tin, the reference for Sn, about 0.1 eV per atom too far below white tin, the metal (against the real difference in Mehl et al., arXiv:2010.07168). So a metal's formation energy can be about 0.1 eV too high for each Sn atom, as our fit to measured intermetallics also finds, with a wide scatter. That changes its energy above the hull only where elemental Sn is a competing phase.", "r²SCAN can give a metal moments that are too large, or that the real one lacks, and can choose the wrong order."], "structure": {"cell": {"a": 4.532, "c": 11.19}, "sites": [["La", "2g", 0, 0.5, 0.2479], ["Mn", "1a", 0, 0, 0], ["Pd", "1b", 0.5, 0.5, 0], ["Pd", "2g", 0, 0.5, 0.6294], ["Sn", "1c", 0.5, 0.5, 0.5], ["Sn", "1d", 0, 0, 0.5], ["Sn", "2g", 0, 0.5, 0.8651]], "relaxed_in": "r²SCAN", "before_relaxation": {"source": "a calculated one from the Alexandria database", "space_group": "P-4m2", "cell": {"a": 4.54, "c": 11.212}, "sites": [["La", "2g", 0, 0.5, 0.2448], ["Mn", "1a", 0, 0, 0], ["Pd", "1b", 0.5, 0.5, 0], ["Pd", "2g", 0, 0.5, 0.6322], ["Sn", "1c", 0.5, 0.5, 0.5], ["Sn", "1d", 0, 0, 0.5], ["Sn", "2g", 0, 0.5, 0.8681]]}}, "values": {"formation_energy_eV_per_atom": -0.778, "energy_above_hull_meV_per_atom": 11, "cohesive_energy_eV_per_atom": 4.42, "band_gap_eV": 0.0, "states_at_fermi_level_per_eV_per_atom": 0.4, "unenhanced_sommerfeld_coefficient_mJ_per_K2_per_mol_of_atoms": 0.94, "density_g_per_cm3": 8.14, "volume_Å3_per_atom": 22.98, "magnetic_order": "antiferromagnetic", "kind_of_order_is_decided_in_this_method": true, "net_moment_μB_per_formula_unit": 0.0, "formation_energy_with_spin_orbit_eV_per_atom": -0.776, "band_gap_with_spin_orbit_eV": 0.0, "states_at_fermi_level_with_spin_orbit_per_eV_per_atom": 0.4, "dimensions_of_bonding": 3, "is_polar": false, "nearest_neighbours_Å": {"Pd–Sn": 2.64, "Mn–Sn": 2.72, "La–Sn": 3.44}, "neighbours": {"La": "8 Sn (4 at 3.44 and 4 at 3.62 Å), 6 Pd (4 at 3.49 and 2 at 3.58 Å) and 2 Mn at 3.58 Å [1 more Sn at 4.28 Å]", "Mn": "4 Sn at 2.72 Å, 4 Pd at 3.20 Å and 4 La at 3.58 Å", "Pd1": "4 Sn at 2.72 Å, 4 Mn at 3.20 Å and 4 La at 3.58 Å", "Pd2": "5 Sn (1 at 2.64 and 4 at 2.69 Å) and 4 La at 3.49 Å", "Sn1 and Sn2": "4 Pd at 2.69 Å, 4 Sn at 3.20 Å and 4 La at 3.62 Å [distorted cuboctahedron]", "Sn3": "3 Pd (1 at 2.64 and 2 at 2.72 Å), 2 Mn at 2.72 Å and 4 La at 3.44 Å"}, "lowest_mixture_of_other_formulas": [{"formula": "LaPdSn2", "space_group": "Cmcm", "share_of_atoms": 0.8, "formation_energy_eV_per_atom": -0.85, "structure_is_from": "the Materials Project"}, {"formula": "MnPd", "space_group": "P4/mmm", "share_of_atoms": 0.2, "formation_energy_eV_per_atom": -0.544, "structure_is_from": "the Materials Project"}], "energy_above_that_mixture_meV_per_atom": 11}, "notes_on_the_results": {"notes": ["The formation energy is relative to double hcp La, antiferromagnetic δ-Mn (lower in r²SCAN than its usual form), fcc Pd (ferromagnetic in r²SCAN, unlike the real metal; the moments lower that metal by about 10 meV per Pd atom) and grey Sn."]}, "run_times": {"relaxation_and_ground_state": ["The learned potential PET-OMat, first guess at the structure, which DFT may not use (10 atoms): 10 s on 4 vCPUs (AMD EPYC).", "r²SCAN single point, 6 runs (spin-polarised): from 19 s (10 atoms, 36 k-points) to 48 s (20 atoms, 64 k-points, light settings) on 4 vCPUs (AMD EPYC), summing to 3.7 min.", "r²SCAN single point, 6 runs (spin-polarised): from 21 s (20 atoms, 64 k-points, light settings) to 59 s (40 atoms, 64 k-points, light settings) on 16 vCPUs (AMD EPYC), summing to 3.4 min.", "r²SCAN relaxation (10 atoms, 196 k-points, spin-polarised, 5 steps): 32 s on 16 vCPUs (AMD EPYC).", "r²SCAN single point with band energies (20 atoms, 256 k-points, bands at 75 k-points, spin-polarised): 86 s on 16 vCPUs (AMD EPYC).", "r²SCAN single point with density of states (20 atoms, 50 k-points, 400-point k-mesh for the density of states, spin-polarised): 44 s on 16 vCPUs (AMD EPYC).", "r²SCAN+SOC single point with density of states (20 atoms, 50 k-points, 400-point k-mesh for the density of states): 90 s on 16 vCPUs (AMD EPYC).", "Together these used 2.3 vCPU-hours."]}}